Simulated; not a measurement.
{"formula": "Ag3PbF7", "space_group": "Cm", "property": "refractive index and optical absorption", "method": {"name": "r²SCAN by independent particles, moved to HSE06's gap, without excitons, local fields, phonons or spin–orbit coupling", "program": "dft", "known_error": "In our tests on 54 crystals with direct gaps over 1.2 eV, it missed the refractive index measured below the gap by 3% on average, while Abbe numbers were about a quarter too high, and absorption near the edge was often only half the measured."}, "notes": ["The onsets share the error of HSE06's gap. In our tests on 80 compounds of Cu or Ag, HSE06 missed the measured gap by 0.35 eV on average, and was usually too narrow.", "In our tests on five halides of Tl or Pb, HSE06's gap with the coupling was 0.4 to 1.0 eV narrower than the measured one.", "The remaining notes are on the crystal's structure and ground state.", "r²SCAN puts Cu's and Ag's filled d levels too high, so such a compound's gap is typically 1 to 2 eV too narrow, and can close."], "caution": "Some of these results are doubtful; see the notes after them.", "structure": {"cell": {"a": 7.837, "b": 7.645, "c": 6.326, "beta": 120.55}, "sites": [["Ag", "2a", 0, 0, 0], ["Ag", "4b", -0.0023, 0.2258, 0.4131], ["Pb", "2a", 0.4483, 0, 0.9042], ["F", "2a", 0.1257, 0, 0.716], ["F", "2a", 0.3655, 0, 0.1829], ["F", "2a", 0.6603, 0, 0.7904], ["F", "4b", 0.1425, 0.3073, 0.1577], ["F", "4b", 0.3576, 0.2246, 0.6771]], "relaxed_in": "r²SCAN", "starting_structure": "a calculated one from the Alexandria database"}, "values": {"refractive_index_at_long_wavelengths": 1.82, "electronic_permittivity": 3.33, "refractive_index_at_589_nm": 1.97, "refractive_index_at_589_nm_by_polarisation": {"along b": 1.91, "along c": 1.95, "perpendicular to the bc plane": 2.06}, "birefringence_at_long_wavelengths": 0.077, "birefringence_at_589_nm": 0.148, "abbe_number": null, "onset_of_direct_absorption_at_1_per_μm_eV": 1.86, "onset_above_band_gap_eV": 0.16, "onset_of_direct_absorption_at_10_per_μm_eV": 3.0, "direct_absorption_at_589_nm_per_μm": 2.3, "efficiency_of_an_ideal_solar_cell_0.5_μm_thick_by_direct_absorption_percent": 23.1}, "ground_state": {"method": "r²SCAN", "program": "dft", "energy_above_hull_meV_per_atom": 29, "magnetic_order": "none"}, "notes_on_the_results": {"notes": ["Every transition is moved up by 1.33 eV, which makes the least direct gap 1.75 eV, as in HSE06. The band gap in HSE06 is 1.71 eV, and without phonons nothing is absorbed between the two.", "The transition across r²SCAN's least direct gap, at Γ, is weak: its Kane energy 2|p|²/m is 0.03 eV, as a mean over polarisations. No transition at that point up to 3.0 eV higher has a mean Kane energy of 1 eV.", "Some polarisation reaches 1 per μm at 1.77 eV, and at 2.13 eV all of them do, a spread of 0.36 eV. The first polarisation lies at 54° from a and the last along b, 90° apart.", "Up to 9 eV, the mean ε₂, smoothed by 0.1 eV, has peaks of 1.6 at 3.3 eV, 2.0 at 5.6 eV and 3.0 at 8.5 eV.", "Light of 589 nm lies above the direct gap, so the index there is the real part of a complex one, which we haven't tested and which can change fast with the wavelength. The mean index rises by 0.0068 from 656 to 486 nm, for an Abbe number of 143.3, which doesn't count, since the crystal absorbs at or near those wavelengths.", "Sunlight (AM1.5G) offers 22.3 mA/cm² above the band gap of 1.71 eV, of which a film 500 nm thick on a mirror, with no reflection at its front, absorbs 17.9. With only the radiative loss of a perfect absorber with that gap, a film's efficiency would be 23.1%. That is as uncertain as the absorption near the edge.", "The shift exceeds the gap that it corrects, so the strength of the absorption near the edge is uncertain. If p, d or f levels of Pb form a band edge, spin–orbit coupling mixes them, which can brighten a weak or forbidden transition, though not one that parity forbids, and can shrink the spread between polarisations.", "Spin–orbit coupling, which is left out, narrows the least direct gap by 0.08 eV, and may move the onsets by as much.", "The remaining notes are on the crystal's structure and ground state.", "The crystal's relaxation moved far from the starting structure."]}, "run_times": {"this_property": ["HSE06 single point with band energies (11 atoms, 100 k-points, bands at 6 k-points): 40 s on 16 vCPUs (Intel Xeon).", "r²SCAN single point with independent-particle optics (11 atoms, 245 k-points, 95 bands, k·p interpolation between the k-points): 5.3 min on 4 vCPUs (Intel Xeon).", "r²SCAN single point with independent-particle optics (11 atoms, 245 k-points, 1 k-point for the optics, 14 empty bands): 93 s on 4 vCPUs (Intel Xeon).", "Together these used 38 vCPU-minutes."]}}